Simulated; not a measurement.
{"formula": "Y5Si3", "space_group": "I4/mcm", "property": "magnetic ground state among collinear orders", "method": {"name": "r²SCAN", "program": "dft", "known_error": "On metals with no moment on V to Ni or in an f shell in our tests, it told rightly whether a magnet has a net moment or is an antiferromagnet in 4 of 7, gave moments to 7 of 18 that have no magnetic order, and made weak magnets' moments several times too large. Its competing phases and elements may have used one too. Put on one zero, their energies agreed within 0.13 meV per atom in nine of ten, but about one magnetic run in fifty ended in another state."}, "notes": ["The moments are spins alone, and a site's is that within a sphere whose radius is about 0.4 of its atom's shortest bond.", "A label such as Y1 counts that element's sites, in the structure's order.", "The polarisation is averaged over about 0.1 eV."], "caution": "Some of these results are doubtful; see the notes after them.", "values": {"magnetic_order": "ferromagnetic", "kind_of_order_is_decided_in_this_method": true, "net_moment_μB_per_formula_unit": 0.74, "magnetisation_T": 0.044, "site_moments_μB": {"Y1": 0.17, "Y2": 0.06, "Si1": -0.06}, "spin_polarisation_at_fermi_level_percent": 63, "list_of_orders": [{"order": "parallel spins", "energy_meV_per_magnetic_atom": 0}, {"order": "spins opposed in half of the Y1–Y1 pairs at 5.34 Å", "energy_meV_per_magnetic_atom": 13.5}, {"order": "no moments", "energy_meV_per_magnetic_atom": 17.8}]}, "structure": {"cell": {"a": 7.552, "c": 13.634}, "sites": [["Y", "4c", 0, 0, 0], ["Y", "16l", 0.1711, 0.6711, 0.1442], ["Si", "4a", 0, 0, 0.25], ["Si", "8h", 0.375, 0.875, 0]], "relaxed_in": "r²SCAN", "starting_structure": "a calculated one from the Alexandria database"}, "ground_state": {"method": "r²SCAN", "program": "dft", "energy_above_hull_meV_per_atom": 62}, "notes_on_the_results": {"notes": ["By their coarse meshes of k-points, the list's energies can be several meV off.", "The crystal lies 62 meV per atom above another structure of this formula, one from the Materials Project in space group P6_3/mcm.", "DFT often gives a metal weak moments that the real one lacks, so this one's may not be real.", "This is the lowest state found from eight collinear starts. The list's distances and energies, per magnetic atom, are from rougher runs with fewer k-points, on the structure relaxed from parallel spins. With the two compared states relaxed and with the full k-points, the best other state lies 10.5 meV per magnetic atom higher. Most of the moment lies outside the spheres of the atoms that count as magnetic, so these energies aren't couplings between those atoms' spins. The atoms that count as magnetic here are 1/5 of the Y."]}}